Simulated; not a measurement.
{"formula": "CoSb", "space_group": "P6_3/mmc", "property": "electron–phonon coupling and superconductivity", "method": {"name": "An attempt at harmonic phonons and their coupling to the electrons by linear response in r²SCAN, without spin–orbit coupling, and then at the isotropic Eliashberg equations, with an assumed μ* of 0.13, the conventional value (arXiv:cond-mat/9604124), which we take at the phonons' root mean square energy", "program": "dft", "known_error": "In our tests on 39 superconductors it gave 0.3 to 5.5 times the measured transition temperature, and typically 1.3 times, on 20 its λ was typically 1.5 times the value inferred from experiment, and a few metals that hardly superconduct, or don't, got transitions of up to 12 K."}, "notes": ["The remaining notes are on the crystal's structure and ground state.", "r²SCAN puts the magnetic metals Cr, Fe and Co too low in energy beside many of their compounds, so one that has been made can seem unstable, most of all where that element is among its competing phases.", "r²SCAN can give a metal moments that are too large, or that the real one lacks, and can choose the wrong order."], "caution": "Some of these results are doubtful; see the notes after them.", "values": {"electron_phonon_coupling_lambda": null, "superconducting_temperature_K": null}, "structure": {"cell": {"a": 3.871, "c": 5.158}, "sites": [["Co", "2a", 0, 0, 0], ["Sb", "2c", "1/3", "2/3", 0.25]], "relaxed_in": "r²SCAN", "starting_structure": "a measured one from the Crystallography Open Database"}, "ground_state": {"method": "r²SCAN", "program": "dft", "energy_above_hull_meV_per_atom": 68, "magnetic_order": "antiferromagnetic"}, "notes_on_the_results": {"notes": ["No value is given. The ground state has moments, which a run in PBEsol didn't keep, and this calculation is of the crystal without them.", "The run's numbers follow all the same. They may be far off.", "The DFT code relaxed the crystal again in r²SCAN, where its volume is 1.2% smaller. Linear response gave its harmonic phonons and their coupling to the electrons, on a mesh that stands for a supercell 12 Å wide. The electrons' smearing of 0.4 eV, with which the phonons were calculated, can hide a weak charge-density wave. For the sums over the Fermi surface, the phonons and their coupling were interpolated onto a much denser mesh.", "Coupling: λ = 0.26, with 0.60 states per eV per atom at r²SCAN's Fermi level. The phonons that couple have a logarithmic mean of 16.4 meV and a root mean square of 19.1 meV, so λ⟨ω²⟩ = 95 meV². That product goes inversely as the mass of the atoms that move, so it weighs light atoms most, and compares the strength of scattering only between crystals of like masses. The highest phonon is 34.0 meV.", "Phonons under 16.3 meV give half of λ. By wavevector, the 46% of the zone that couples most strongly gives half. The three lowest of the 12 branches give 42%. By the atoms that move, Co gives 0.11 and Sb gives 0.15.", "Transition: the isotropic Eliashberg equations give none down to 0.1 K with an assumed repulsion of μ* = 0.13, or even 0.10.", "The coupling makes the electrons 1 + λ = 1.26 times as heavy, and with that their heat capacity over the temperature is γ = 3.56 mJ/(mol K²) per formula unit. The bands alone give a plasma energy of E = 5.6 eV and a Fermi speed of v = 0.57 × 10⁶ m/s, in the mean over directions. With no isotropic transition, no gap, penetration depth or coherence length is given.", "With an eighth of the points on the mesh for the Fermi surface, λ comes out 1% lower. The full mesh's density of states is within 3% of the converged one. The phonons' own mesh wasn't refined. The phonons were calculated directly at none of the wavevectors that would double the primitive cell, so an instability there could be missed.", "The remaining notes are on the crystal's structure and ground state.", "In its magnetic order, a distortion strains the crystal by up to 0.3%, which is averaged out in the structure that is given."]}, "run_times": {"this_property": ["r²SCAN single point (4 atoms, 180 k-points): 4 s on 4 vCPUs (AMD EPYC).", "r²SCAN relaxation (4 atoms, 700 k-points, 5 steps): 12 s on 4 vCPUs (AMD EPYC).", "r²SCAN relaxation (4 atoms, 3,757 k-points, 3 steps): 8 s on 16 vCPUs (AMD EPYC).", "r²SCAN DFPT electron–phonon coupling with its ground state, Boltzmann resistivity and Eliashberg equations (4 atoms, 9×9×9 k-mesh, 3×3×3 q-mesh, 22×22×22 fine k- and q-mesh): 7.5 min on 16 vCPUs (AMD EPYC).", "Together these used 2.1 vCPU-hours."]}}